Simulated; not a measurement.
{"formula": "HfNb4S8", "space_group": "P6_3/mmc", "property": "spin–orbit splittings at the band edges", "method": {"name": "r²SCAN with spin–orbit coupling", "program": "dft", "known_error": "In our tests on 11 semiconductors with no atom heavier than tellurium, r²SCAN's split-off energies were typically 5% under the measured ones (in Carrier and Wei, arXiv:cond-mat/0403409), while its gaps are usually too narrow, and its spin splittings have had only one test against measurement (Sakano et al., arXiv:1205.3005)."}, "notes": ["The bands, and so the gap, were made self-consistent with spin–orbit coupling, with no atom moved.", "The crystal has an inversion, which with time reversal keeps every level twofold, so no band's spins are split."], "caution": "The crystal's structure or ground state is in some doubt; see the notes after the results.", "structure": {"cell": {"a": 6.699, "c": 12.752}, "sites": [["Hf", "2a", 0, 0, 0], ["Nb", "2b", 0, 0, 0.25], ["Nb", "6h", 0.4941, 0.9882, 0.25], ["S", "4f", "1/3", "2/3", 0.125], ["S", "12k", 0.1681, 0.3362, 0.6264]], "relaxed_in": "r²SCAN", "starting_structure": "a guess, made by putting other elements into another crystal's structure, and relaxing or resizing it with learned potentials"}, "values": {"r²SCAN_gap_without_the_coupling_eV": 0.06, "r²SCAN_gap_with_the_coupling_eV": 0.05, "valence_top_at": "Γ", "conduction_bottom_at": "M", "valence_spin_splitting_meV": 0, "valence_spin_splitting_coefficient_α_eV_Å": 0, "conduction_spin_splitting_meV": 0, "conduction_spin_splitting_coefficient_α_eV_Å": 0}, "ground_state": {"method": "r²SCAN", "program": "dft", "energy_above_hull_meV_per_atom": 0, "magnetic_order": "none"}, "notes_on_the_results": {"notes": ["Without the coupling, neither edge is a threefold level that lies clear of the other bands, so no split-off energy is given.", "The remaining notes are on the crystal's structure and ground state.", "In r²SCAN, a gap as narrow as this crystal's is often half the real one, or less."]}, "run_times": {"this_property": ["r²SCAN+SOC single point with band energies (26 atoms, 75 k-points, with a search for the band edges over many further k-points): 32 s on 16 vCPUs (Intel Xeon)."]}}